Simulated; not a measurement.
{"formula": "OsP2", "space_group": "Pnnm", "property": "relaxed structure and ground state", "method": {"name": "vdW-DF2", "program": "VASP 6.6.1", "in_general": "The crystal is relaxed with density functional theory in VASP, a plane-wave PAW code, using vdW-DF2, a nonlocal van der Waals functional, with spin. DFT starts from a learned potential's guess (PET-MAD or PET-OMat) where that lies near the starting structure, and from the starting structure too where the guess goes far. A few collinear magnetic orders are tried wherever a moment survives, and the relaxation keeps the starting symmetry unless such an order lowers it. All this is at 0 K, for perfectly ordered crystals, without zero-point energy, spin–orbit coupling or a Hubbard U. VASP gives the energies, forces and stresses, and our own optimiser moves the atoms and the cell, with the stress corrected for the finite cutoff."}, "values": {"volume_Å3_per_atom": 16.26, "density_g_per_cm3": 8.58, "formation_energy_eV_per_atom": -0.374, "band_gap_eV": 0.6, "least_direct_gap_eV": 0.72, "magnetic_order": "none"}, "structure": {"cell": {"a": 5.228, "b": 6.076, "c": 3.071}, "sites": [["Os", "2a", 0, 0, 0], ["P", "4g", 0.164, 0.3741, 0]], "relaxed_in": "vdW-DF2", "starting_structure": "a measured one from the Crystallography Open Database", "before_relaxation": {"space_group": "Pnnm", "cell": {"a": 5.101, "b": 5.902, "c": 2.918}, "sites": [["Os", "2a", 0, 0, 0], ["P", "4g", 0.1634, 0.3723, 0]]}}, "measured": ["Measured at an unlisted temperature: a = 5.101 Å, b = 5.902 Å and c = 2.918 Å (Acta Chemica Scandinavica A 31, 253, 1977; COD 9009916). The relaxed volume is 11.0% larger. In the measured cell, the relaxed fractional coordinates put every atom within 0.02 Å of its measured place."], "notes_on_the_results": {"notes": ["Relaxed OsP₂: space group Pnnm, 6 atoms in the primitive cell, 16.26 Å³ per atom, 8.58 g/cm³", "Neighbours: Os has 6 P (2 at 2.43 and 4 at 2.46 Å) and 2 Os at 3.07 Å [OsP₆ octahedron, angles 77 to 103°]. P has 1 P at 2.30 Å and 3 Os (1 at 2.43 and 2 at 2.46 Å).", "Formation energy: −0.374 eV per atom, from hcp Os (space group P6_3/mmc) and black P (space group Cmce; measured enthalpies start from red P or else from white P, which lies higher).", "Magnetism: no moments survive from a start with parallel spins.", "Band gap (vdW-DF2): 0.60 eV, indirect, from a point near k = (0, 0.35, 0.2) to Γ. The least direct gap is 0.72 eV, at Γ. Here k is in the reciprocal axes of the conventional cell."]}, "run_times": {"this_calculation": ["The learned potential PET-MAD, first guess at the structure, which DFT may not use (6 atoms): 11 s on 4 vCPUs (AMD EPYC).", "VASP, vdW-DF2 single point, 3 runs (6 atoms): from 25 s (54 k-points, spin-polarised, light settings) to 42 s (256 k-points) on 16 vCPUs, summing to 94 s.", "The learned potential PET-OMat, finite-difference Hessian to precondition DFT's relaxation (6 atoms): 11 s on 4 vCPUs (AMD EPYC).", "VASP, vdW-DF2 relaxation (6 atoms, 108 k-points, 4 steps): 66 s on 16 vCPUs (AMD EPYC).", "VASP, vdW-DF2 single point with band energies (6 atoms, 192 k-points, bands at 272 k-points): 54 s on 16 vCPUs (AMD EPYC).", "Together these used 59 vCPU-minutes."]}}